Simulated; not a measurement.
{"title": "On amorphous HfO₂ with 6.7 F per nm², HI hands one I to one Hf atom, and leaves with one of the surface's halogen atoms", "sort": "barrier of a ligand exchange", "process": "A model of a step in thermal atomic layer etching. Materials and reagents are varied systematically, so this pair needn't be a known or workable etch.", "equation": "F* + HI → I* + HF", "notation": "A star marks what is bound to the surface. Each gas is the one written molecule, though some would condense or form dimers, as those of Al and Ga do strongly.", "surface": "amorphous HfO₂ with 6.7 F per nm². The reacting atom is one of the top Hf atoms, chosen for its bonds to F. It starts with 5 F and 1 O as neighbours, of which 1 F is terminal. Only paths that hand the ligand to that atom were searched. A deeper search found a form 0.21 eV lower in r²SCAN+rVV10, from which no path was sought.", "series": [{"series": "On fluorides and fluorinated surfaces, HI hands one I to a metal atom, and leaves with one of the surface's halogen atoms", "what_changes": "the surface", "here": "amorphous HfO₂ with 6.7 F per nm²"}, {"series": "On surfaces of HfO₂ that end in a halide, HI hands one I to a metal atom, and leaves with one of the surface's halogen atoms", "what_changes": "the face or the site", "here": "amorphous HfO₂ with 6.7 F per nm²"}, {"series": "On amorphous HfO₂ with 6.7 F per nm², HL hands one L to one Hf atom, and leaves with one of the surface's halogen atoms", "what_changes": "the ligand L", "here": "I"}], "method": {"slab": "The slab was cut from a glass that the learned potential PET-MAD-S 1.6 quenched from the melt, and that r²SCAN+rVV10 relaxed to zero stress. Its lower part is held, and carries three split water molecules. That potential placed the water, and annealed the slab, and r²SCAN+rVV10 then chose among several forms. The top's F atoms took the places of the hydroxyls from four split water molecules. For this record DFT relaxed all but the 49 held atoms of the slab's 97 (Hf₂₈H₆O₅₅F₈), in a periodic cell of 11.05 by 10.82 Å at 92° (1.19 nm²) that is 27.5 Å high.", "dft": "Plane-wave PAW DFT, with a cutoff of 570 eV (around which the plane waves fade out), the Γ point alone, Gaussian smearing of 0.02 eV and a dipole correction. Each gas is one molecule in a box, at the same cutoff. Structures were converged on r²SCAN+rVV10's own forces, to 0.03 eV/Å unless a doubt says otherwise, by our optimiser, in which a learned potential only chooses the next point. Each energy is then a single point with a search for lower electronic states, magnetic ones included. The values in HSE06-D3(BJ), rev-vdW-DF2, RPBE and ωB97M-V are such single points on r²SCAN+rVV10's structures, and not those methods' own minima or saddles. RPBE has no dispersion term, so can put a state that dispersion binds, as it does a large adsorbed molecule, far too high.", "search": "Paths were searched with the potential PET-MAD (PET-MAD-S 1.6, learned from r²SCAN without spin), with D3(BJ) added. From 11 choices of reacting atoms it relaxed 202 poses with the bonds half made, tried to climb from 34 of them to saddles, and drove the bonds from 20 other starts, and found 45 paths, repeats included. The choices were of these sorts: H goes to a terminal F of the same Hf atom; H goes to a bridging F of the same Hf atom; H goes to a bridging F that isn't bonded to that Hf atom. 7 of the lowest paths were then tried in DFT. The record gives one that runs downhill from the gas if there is one, and otherwise the lowest, preferring those without side reactions. Each saddle has a negative curvature in DFT, and was followed down on both sides. A lower path, or another reaction altogether, may exist. Any barrier between the gas and the path's start wasn't searched for in DFT. Where a path's products lie above its saddle, it was ranked mostly by their energy in the potential. The potential also searched for deeper bound states, from about 30 starts in which the ligand had already passed.", "zero_point_terms": "They are harmonic, from the vibrations of 12 atoms at and around the reacting bonds, with all the others held.", "warnings": "The optimiser's points go through the program's interface for dynamics, which can warn of a trajectory's energy whenever the search jumps to an unrelated structure. A real change of electronic state at a given structure shows against its single point, and is then listed as a doubt."}, "known_errors": ["This sort missed our check against the temperatures at which chlorosilanes begin to exchange Cl for F on fluoride powders, which tests only an order. Over 14 cases, the path's highest point over the free reagent in r²SCAN+rVV10 put 16 of 22 like pairs (73%) in the measured order, where the mark was 75% and chance gives 50%. No other reagent or sort of surface was tested. Si(CH₃)₄, which doesn't react, lay above SiCl₄ on 5 of the 5 fluorides that have both values, where the mark was 5 of 6. No single step's measured barrier was found.", "A search with twice the effort and another seed led DFT to a highest saddle or a product over 0.1 eV lower in 8 of 28 repeated cases (by up to 1.19 eV), and to another sort of outcome in 3. On bare oxides alone, it found a lower one in 4 of 7. A finer k-mesh changed 14 cases' energies by 0.003 eV on average (0.4% of their mean size), and by at most 0.01.", "Molecules and crystals passed our check of the changes between like cases, against measured or tabulated enthalpies, which include the vibrations that these energies lack. r²SCAN+rVV10's mean errors, with their shares of the enthalpies' mean size, were 0.17 eV (5%) for 19 sublimations of halides, 0.10 eV (9%) for 13 gaseous dimers and adducts, 0.31 eV (33%) for 9 gas reactions that each exchange two to four F for Cl (half of it from InF₃ alone) and 0.33 eV (35%) for 4 reactions that form gaseous acetylacetonates. In the first two groups its values mostly lie above the enthalpies. On r²SCAN+rVV10's structures the four shares were 4, 8, 50 and 52% in HSE06-D3(BJ); 11, 10, 39 and 46% in rev-vdW-DF2; 43, 42, 41 and 53% in RPBE; 4, 5, 35 and 24% in ωB97M-V.", "Energies are electronic ones, extrapolated to no smearing, with no zero-point, thermal or entropy terms and no spin–orbit coupling. They hold for this slab and coverage, and the slab's size wasn't varied for this case."], "doubts": ["This is one patch of 1.2 nm² of one glass, whose sites differ from each other and from other patches'.", "Some of these results are doubtful; see the notes after them."], "reacting_bonds": {"site_and_mechanism": "H goes to a bridging F that isn't bonded to that Hf atom", "bonds_to_form": ["I99–Hf55", "H98–F95"], "bonds_to_break": ["H98–I99"], "bonds_free_to_break_or_stay": ["F95–Hf74", "F95–Hf79"]}, "outcome": "One saddle was found on the path. After that the atoms had to be dragged into the product's bonding, and fell out of it when they were let go, so the path's end is no minimum. The path's end lies 0.03 eV above the saddle, so the whole step needs more than its barrier. This path's largest rise is from the adsorbed complex to the products apart. Off this path, a larger rise is the leaving molecule's desorption (with any later settling of the surface), after the exchange, from the most strongly bound state that a separate search found.", "values": [{"quantity": "barrier, for a part of the step", "definition": "The energy of the saddle less that of the adsorbed complex. The path itself starts 0.35 eV above the latter, and no barrier between those two was calculated.", "eV": {"r²SCAN+rVV10": 0.71, "HSE06-D3(BJ)": 0.77, "rev-vdW-DF2": 0.65, "RPBE": 0.43, "ωB97M-V": 0.83}, "agreement": "The slab's 4 methods with dispersion span 0.18 eV, or 25% of r²SCAN+rVV10's value.", "zero_point_term_to_add_eV": {"r²SCAN+rVV10": -0.02}}, {"quantity": "saddle's energy from the gas, for a part of the step", "definition": "The energy of the saddle less that of the reactants apart. It's negative where the saddle lies below the gas's level.", "eV": {"r²SCAN+rVV10": 0.1, "HSE06-D3(BJ)": 0.06, "rev-vdW-DF2": 0.15, "RPBE": 0.5, "ωB97M-V": 0.2}, "agreement": "The slab's 4 methods with dispersion agree on the sign, and span 0.14 eV. RPBE, without dispersion, has the same sign as r²SCAN+rVV10.", "zero_point_term_to_add_eV": {"r²SCAN+rVV10": 0.01}}, {"quantity": "largest rise", "definition": "Each method's own largest rise from one state to a later one, between the reactants and the products, among the path's states that it calculated. In r²SCAN+rVV10 it's from the adsorbed complex to the products apart.", "eV": {"r²SCAN+rVV10": 0.89, "HSE06-D3(BJ)": 0.77, "rev-vdW-DF2": 0.82, "RPBE": 0.53, "ωB97M-V": 0.85}, "agreement": "The slab's 4 methods with dispersion span 0.12 eV, or 13% of r²SCAN+rVV10's value.", "zero_point_term_to_add_eV": {"r²SCAN+rVV10": 0.03}}, {"quantity": "adsorption energy", "definition": "The energy of the adsorbed complex less that of the reactants apart. It's negative where the gas binds, before it reacts. Only places near the reacting sites were searched.", "eV": {"r²SCAN+rVV10": -0.61, "HSE06-D3(BJ)": -0.72, "rev-vdW-DF2": -0.5, "RPBE": 0.07, "ωB97M-V": -0.64}, "agreement": "The slab's 4 methods with dispersion agree on the sign, and span 0.22 eV, or 36% of r²SCAN+rVV10's value. RPBE, without dispersion, has the opposite sign to r²SCAN+rVV10.", "zero_point_term_to_add_eV": {"r²SCAN+rVV10": 0.03}}, {"quantity": "reaction energy", "definition": "The energy of the products apart less that of the reactants apart. It's negative where the step releases energy. The surface after was relaxed from this path's end, and may not be in its lowest form.", "eV": {"r²SCAN+rVV10": 0.29, "HSE06-D3(BJ)": -0.02, "rev-vdW-DF2": 0.33, "RPBE": 0.53, "ωB97M-V": 0.21}, "agreement": "The slab's 4 methods with dispersion lie on both sides of zero, and span 0.35 eV, or 121% of r²SCAN+rVV10's value. RPBE, without dispersion, has the same sign as r²SCAN+rVV10.", "zero_point_term_to_add_eV": {"r²SCAN+rVV10": 0.06}}, {"quantity": "reaction energy once the surface has settled", "definition": "The same equation's energy, with the surface after in the lowest form that a separate search found for the ligand on that atom. It was relaxed by DFT, at a cutoff of 570 eV throughout, and no path to it was calculated. This record's doubts don't cover that form. It counts from the lower form of the starting surface, and not from the path's own. Any moves count from a rebuilt surface, 0.21 eV below the prepared one in r²SCAN+rVV10, in which the Hf atom has 5 F and 1 O as neighbours. An O and an F beside that atom have traded sites.", "eV": {"r²SCAN+rVV10": 0.29, "rev-vdW-DF2": 0.28, "RPBE": 0.39, "HSE06-D3(BJ)": -0.03, "ωB97M-V": 0.26}, "agreement": "The slab's 4 methods with dispersion lie on both sides of zero, and span 0.32 eV, or 110% of r²SCAN+rVV10's value. RPBE, without dispersion, has the same sign as r²SCAN+rVV10."}, {"quantity": "energy of the deepest bound state that a separate search found", "definition": "From the reactants apart. The potential proposed it, and DFT relaxed it. The way into it wasn't calculated. In it the exchange is done, and the molecule that is to leave is still adsorbed. It has the bonds Hf74–F95 2.18, Hf74–I99 3.16, Hf79–I99 2.90 and F95–H98 1.03 Å.", "eV": {"r²SCAN+rVV10": -0.74, "HSE06-D3(BJ)": -0.96, "rev-vdW-DF2": -0.55, "RPBE": -0.01, "ωB97M-V": -0.68}, "agreement": "The slab's 4 methods with dispersion agree on the sign, and span 0.41 eV, or 55% of r²SCAN+rVV10's value."}, {"quantity": "rise from that state", "definition": "The energy of the leaving gas and the surface after the step, less that state's. It is the leaving molecule's desorption (with any later settling of the surface), after the exchange, from the most strongly bound state that a separate search found. It matters only if the molecule reaches that state. The other values count from the path's own states.", "eV": {"r²SCAN+rVV10": 1.03, "HSE06-D3(BJ)": 0.94, "rev-vdW-DF2": 0.87, "RPBE": 0.54, "ωB97M-V": 0.9}, "agreement": "The slab's 4 methods with dispersion span 0.16 eV, or 16% of r²SCAN+rVV10's value."}], "notes": ["Where two minima follow each other on the path, the saddle between them wasn't located. They can differ in conformation or in bonding.", "No rate is given, since the barrier or the vibrations that were calculated don't support one."], "states": {"about": "All of these are r²SCAN+rVV10's, unless a key names another method. An atom's number is its place in the cell, and a bonded neighbour is any atom within about 1.3 times the sum of the covalent radii, which at a saddle can be a mere contact. Energies count from the surface before the step, with any arriving gas far away. An imaginary wavenumber is from DFT's curvature along a direction that the optimiser's model gave, so its size is a lower limit. Stiff vibrations are the harmonic ones above 1300 cm⁻¹, of the atoms around the reacting bonds alone. A slab's gap and edges are those of the whole thin slab at its k-points, surface states and underside included, so they aren't the material's own. Where a molecule has no bound empty level, its LUMO is a state of its box. The dipole is the whole cell's, and is positive where its positive end is on top.", "in_order": [{"state": "the surface before the step", "is": "a minimum", "lengths_Å": {"F95–Hf74": 2.25, "F95–Hf79": 2.09}, "bonded_neighbours_Å": {"Hf55": "F97 1.89, F72 2.06, F96 2.09, F70 2.15, F94 2.16, O81 1.96", "Hf74": "O51 1.96, O66 2.03, O58 2.03, F82 2.16, F72 2.18, F95 2.25, F77 2.43", "Hf79": "O51 2.05, O65 2.10, O78 2.15, O53 2.15, O75 2.16, O81 2.34, F95 2.09", "F95": "Hf79 2.09, Hf74 2.25"}, "bader_charges_e": {"Hf55": 2.81, "Hf74": 2.78, "Hf79": 2.73, "F95": -0.77}, "gap_eV": {"r²SCAN+rVV10": 4.34, "HSE06-D3(BJ)": 5.45}, "band_edges_from_the_vacuum_eV": {"r²SCAN+rVV10": {"highest_filled": -7.09, "lowest_empty": -2.74}, "HSE06-D3(BJ)": {"highest_filled": -7.78, "lowest_empty": -2.34}}, "dipole_e_Å": -0.4}, {"state": "the arriving gas", "is": "a molecule of HI", "lengths_Å": {"H98–I99": 1.61}, "stiff_vibrations_per_cm": [2320], "bonded_neighbours_Å": {"H98": "I99 1.61", "I99": "H98 1.61"}, "bader_charges_e": {"H98": -0.06, "I99": 0.06}, "homo_lumo_gap_eV": {"r²SCAN+rVV10": 5.61, "HSE06-D3(BJ)": 6.19}}, {"state": "the adsorbed complex", "is": "a minimum off the path, the lowest that was found with the gas whole, which may lie at another site", "energy_eV": -0.61, "lengths_Å": {"H98–I99": 1.62, "I99–Hf73": 3.45, "H98–F70": 2.35}, "stiff_vibrations_per_cm": [2244], "bonded_neighbours_Å": {"F70": "Hf71 2.11, Hf55 2.16", "Hf73": "O59 1.95, O63 2.03, O76 2.10, O66 2.16, O67 2.51, F77 2.08, I99 3.45", "H98": "I99 1.62", "I99": "H98 1.62, Hf73 3.45"}, "bader_charges_e": {"F70": -0.77, "Hf73": 2.69, "H98": 0.01, "I99": 0.04, "sum over the atoms from the gas": 0.06}, "gap_eV": {"r²SCAN+rVV10": 4.32, "HSE06-D3(BJ)": 5.42}, "dipole_e_Å": -0.29, "other_bonds_since_the_reactants": "Hf73–I99 formed"}, {"state": "the path's start", "is": "a minimum", "energy_eV": -0.26, "lengths_Å": {"I99–Hf55": 4.76, "H98–F95": 5.56, "H98–I99": 1.62, "F95–Hf74": 2.24, "F95–Hf79": 2.1}}, {"state": "the saddle", "is": "a saddle", "energy_eV": 0.1, "lengths_Å": {"I99–Hf55": 3.09, "H98–F95": 1.38, "H98–I99": 1.72, "F95–Hf74": 2.74, "F95–Hf79": 2.08}, "angles_deg": {"H98–I99–Hf55": 80, "I99–H98–F95": 163, "Hf74–F95–H98": 123, "Hf79–F95–H98": 125}, "imaginary_wavenumber_per_cm": 71, "stiff_vibrations_per_cm": [1450], "bonded_neighbours_Å": {"Hf55": "F97 1.92, F70 2.10, F96 2.12, F72 2.13, F94 2.18, O81 2.03, I99 3.09", "Hf74": "O51 1.96, O66 1.98, O58 2.02, F82 2.14, F72 2.19, F77 2.39", "Hf79": "O51 2.05, O65 2.09, O78 2.13, O53 2.13, O75 2.17, O81 2.41, F95 2.08", "F95": "Hf79 2.08", "H98": "I99 1.72", "I99": "H98 1.72, Hf55 3.09"}, "bader_charges_e": {"Hf55": 2.79, "Hf74": 2.76, "Hf79": 2.73, "F95": -0.75, "H98": 0.28, "I99": -0.21}, "gap_eV": {"r²SCAN+rVV10": 4.36, "HSE06-D3(BJ)": 5.46}, "dipole_e_Å": -0.38}, {"state": "intermediate 1", "is": "a minimum", "energy_eV": 0.07, "lengths_Å": {"I99–Hf55": 2.97, "H98–F95": 1.1, "H98–I99": 1.93, "F95–Hf74": 3.18, "F95–Hf79": 2.14}}, {"state": "the path's end", "is": "no minimum, but the point to which the atoms were dragged", "energy_eV": 0.13, "lengths_Å": {"I99–Hf55": 2.92, "H98–F95": 1.01, "H98–I99": 2.16, "F95–Hf74": 3.24, "F95–Hf79": 2.19}}, {"state": "the surface after the step", "is": "a minimum", "lengths_Å": {"I99–Hf55": 3.51}, "bonded_neighbours_Å": {"Hf55": "F97 1.89, F72 2.05, F96 2.08, F70 2.16, F94 2.17, O81 2.01, I99 3.51", "Hf74": "O51 1.96, O66 2.00, O58 2.02, F82 2.19, F72 2.21, F77 2.35, I99 3.19", "Hf79": "O51 2.04, O65 2.09, O53 2.13, O78 2.14, O75 2.16, O81 2.35, I99 2.93", "I99": "Hf79 2.93, Hf74 3.19, Hf55 3.51"}, "bader_charges_e": {"Hf55": 2.81, "Hf74": 2.71, "Hf79": 2.64, "I99": -0.59}, "gap_eV": {"r²SCAN+rVV10": 4.28, "HSE06-D3(BJ)": 5.18}, "band_edges_from_the_vacuum_eV": {"r²SCAN+rVV10": {"highest_filled": -7.2, "lowest_empty": -2.92}, "HSE06-D3(BJ)": {"highest_filled": -7.7, "lowest_empty": -2.52}}, "dipole_e_Å": -0.52, "other_bonds_since_the_reactants": "Hf74–I99 and Hf79–I99 formed"}, {"state": "the leaving gas", "is": "a molecule of HF", "lengths_Å": {"H98–F95": 0.92}, "stiff_vibrations_per_cm": [4092], "bonded_neighbours_Å": {"F95": "H98 0.92", "H98": "F95 0.92"}, "bader_charges_e": {"F95": -0.72, "H98": 0.72}, "homo_lumo_gap_eV": {"r²SCAN+rVV10": 9.74, "HSE06-D3(BJ)": 10.74}}]}, "structures": {"about": "Positions in Å of the reacting groups and the atoms that hold them, with the vacuum along +z. The minima and saddles are r²SCAN+rVV10's. The slab is periodic in its plane, so two bonded atoms may be printed a cell apart.", "the path's start": "O51 3.80 2.73 14.54; O53 -0.04 3.14 14.23; Hf55 4.65 5.50 16.77; O58 4.44 0.12 14.55; O65 2.05 4.09 13.18; O66 6.41 1.91 14.98; F70 6.79 5.59 16.93; F72 5.23 3.52 16.79; Hf74 4.63 1.61 15.91; O75 1.53 1.18 15.03; F77 6.44 0.17 16.73; O78 0.85 5.00 15.82; Hf79 1.92 3.30 15.12; O81 3.30 5.17 15.41; F82 3.35 0.02 16.64; F94 3.26 7.13 17.01; F95 2.88 2.64 16.86; F96 5.49 7.10 15.72; F97 4.19 5.31 18.60; H98 -0.98 6.30 18.49; I99 0.55 6.61 18.92", "the saddle": "O51 3.80 2.77 14.66; O53 -0.05 3.15 14.22; Hf55 4.62 5.54 16.99; O58 4.45 0.13 14.55; O65 2.07 4.10 13.18; O66 6.44 1.94 15.03; F70 6.67 5.20 16.63; F72 4.93 3.43 17.09; Hf74 4.71 1.59 15.93; O75 1.54 1.18 15.00; F77 6.44 0.14 16.72; O78 0.83 5.03 15.84; Hf79 1.88 3.33 15.12; O81 3.32 5.23 15.47; F82 3.37 0.10 16.66; F94 3.13 7.12 17.10; F95 2.43 2.66 17.00; F96 5.49 7.08 15.83; F97 5.29 6.49 18.52; H98 2.44 3.43 18.15; I99 2.75 4.67 19.29", "the surface after the step": "O51 3.78 2.70 14.66; O53 -0.05 3.15 14.23; Hf55 4.65 5.43 16.78; O58 4.47 0.08 14.54; O65 2.06 4.08 13.18; O66 6.43 1.86 14.95; F70 6.80 5.57 16.90; F72 5.34 3.50 16.71; Hf74 4.72 1.53 15.92; O75 1.54 1.19 15.05; F77 6.45 0.15 16.72; O78 0.83 5.05 15.81; Hf79 1.88 3.32 15.12; O81 3.32 5.17 15.30; F82 3.38 -0.06 16.61; F94 3.12 6.94 17.08; F96 5.43 7.05 15.74; F97 4.59 5.52 18.67; I99 2.58 2.82 17.92", "the deeper bound state": "O51 3.75 2.77 14.63; O53 -0.05 3.17 14.22; Hf55 4.63 5.54 16.79; O58 4.48 0.13 14.58; O65 2.05 4.12 13.17; O66 6.48 1.77 15.18; F70 6.79 5.63 16.92; F72 5.26 3.62 16.65; Hf74 4.63 1.62 15.95; O75 1.55 1.22 15.03; O78 0.81 5.08 15.81; Hf79 1.86 3.36 15.11; O81 3.30 5.23 15.33; F82 3.31 -0.03 16.61; F94 3.11 7.04 17.08; F95 5.57 1.05 17.84; F96 5.45 7.13 15.74; F97 4.54 5.57 18.68; H98 6.40 0.48 17.63; I99 2.48 2.87 17.90"}, "notes_on_the_results": {"doubts": ["In the adsorbed complex, from which the barrier counts, the gas is bonded to Hf73 and not to the reacting site. It binds there by 0.61 eV in r²SCAN+rVV10, so much of that value may be its release, and not the reaction's own barrier."]}, "run_times": ["search for a molecule's low forms with the learned potential OrbMol-v2, 2 runs (2 atoms): 9 to 16 s each on 8 vCPUs (AMD EPYC).", "search for the step's paths with the learned potential PET-MAD and D3(BJ) (99 atoms): 2,486 s on 16 vCPUs (AMD EPYC).", "r²SCAN+rVV10 relaxation, with the learned potential PET-MAD choosing the steps, 14 runs (97 to 99 atoms): 42 to 471 s each on 16 vCPUs (AMD EPYC, AMD EPYC 9755, Intel Xeon).", "r²SCAN+rVV10 single point, with a search for lower electronic states, 18 runs (97 to 99 atoms): 88 to 368 s each on 16 vCPUs (AMD EPYC, AMD EPYC 9755, Intel Xeon).", "r²SCAN+rVV10 relaxation of a molecule in the DFT code, with the learned potential PET-MAD choosing the steps, 3 runs (2 atoms): 12 to 21 s each on 8 vCPUs (AMD EPYC).", "r²SCAN+rVV10 single point of a molecule in the DFT code, with a search for lower electronic states, 5 runs (2 atoms): 12 to 56 s each on 8 vCPUs (AMD EPYC).", "r²SCAN+rVV10 search for saddles and their ends in the DFT code, with the learned potential PET-MAD choosing the steps (99 atoms): 2,042 s on 16 vCPUs (AMD EPYC).", "rev-vdW-DF2 single point of a molecule in the DFT code, with a search for lower electronic states, 4 runs (2 atoms): 12 to 21 s each on 8 vCPUs (AMD EPYC).", "RPBE single point of a molecule in the DFT code, with a search for lower electronic states, 4 runs (2 atoms): 6 to 11 s each on 8 vCPUs (AMD EPYC).", "HSE06-D3(BJ) single point of a molecule in the DFT code, with a search for lower electronic states, 4 runs (2 atoms): 13 to 23 s each on 8 vCPUs (AMD EPYC, Intel Xeon).", "ωB97M-V single point of a molecule in the DFT code, with a search for lower electronic states, 4 runs (2 atoms): 28 to 90 s each on 8 vCPUs (AMD EPYC).", "rev-vdW-DF2 single point, with a search for lower electronic states, 4 runs (97 to 99 atoms): 62 to 139 s each on 16 vCPUs (AMD EPYC, AMD EPYC 9755, Intel Xeon).", "RPBE single point, with a search for lower electronic states, 4 runs (97 to 99 atoms): 46 to 122 s each on 16 vCPUs (AMD EPYC, AMD EPYC 9755).", "HSE06-D3(BJ) single point, with a search for lower electronic states, 4 runs (97 to 99 atoms): 20 to 24 s each on one H100.", "ωB97M-V single point, with a search for lower electronic states (97 atoms): 43 s on one H200.", "rev-vdW-DF2 single points on 3 structures in the DFT code, with a search for lower electronic states (99 atoms): 426 s on 16 vCPUs (Intel Xeon).", "RPBE single points on 3 structures in the DFT code, with a search for lower electronic states (99 atoms): 149 s on 16 vCPUs (AMD EPYC).", "HSE06-D3(BJ) single points on 3 structures in the DFT code, with a search for lower electronic states (99 atoms): 59 s on one H100.", "ωB97M-V single points on 3 structures in the DFT code, with a search for lower electronic states (99 atoms): 176 s on one H100.", "r²SCAN+rVV10 force constants by finite differences in the DFT code, 4 runs (97 to 99 atoms): 583 to 1,850 s each on 16 vCPUs (AMD EPYC, Intel Xeon).", "r²SCAN+rVV10 force constants by finite differences in the DFT code, 2 runs (2 atoms): 23 to 35 s each on 8 vCPUs (AMD EPYC).", "search for bound states with the learned potential PET-MAD and D3(BJ) (99 atoms): 168 s on 16 vCPUs (Intel Xeon).", "ωB97M-V single point, with a search for lower electronic states, 3 runs (97 to 99 atoms): 40 to 56 s each on one H100.", "search for low forms with the learned potential PET-MAD and D3(BJ), 2 runs (92 to 97 atoms): 848 to 3,118 s each on 16 vCPUs (AMD EPYC).", "search for low forms with the learned potential PET-MAD and D3(BJ), 2 runs (92 to 97 atoms): 1,340 to 1,864 s each on 32 vCPUs (AMD EPYC, Intel Xeon).", "r²SCAN+rVV10 relaxation of a molecule in the DFT code, with the learned potential OrbMol-v2 choosing the steps, 2 runs (2 atoms): 12 s each on 16 vCPUs (AMD EPYC)."]}